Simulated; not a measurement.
{"material": "amorphous SiO₂/largely crystalline HfO₂ with an oxide layer of 50% Mo and 50% Ti", "family": "dipole layers between amorphous silica and largely crystalline hafnia", "design": {"dopant": "Mo", "codopant": "Ti", "share": 50}, "added_cations_1e14_per_cm2": {"Mo": 3.63, "Ti": 3.63}, "method": "Learned potentials made this structure. NEP89 quenched the two films, and PET-MAD relaxed them, and then, with every mass set to 25 u, melted the middle of the stack at 5000 K, held it at 3200 K for 4.5 ps, cooled it to 1400 K in 9 ps and then to 100 K, and relaxed it. r²SCAN at 500 eV (PAW, Γ point, dipole correction) then relaxed it for up to 12 steps, towards 0.12 eV/Å. Atoms tagged 0 stayed where the potentials put them, and those tagged 2 moved as one body. The undoped stacks' and crystalline oxides' values were calculated beforehand in the DFT code, with the same PAW files. A threshold shift is the vacuum step of a blank, which is the same stack with a layer of HfO₂, less this stack's.", "check_against_measurements": "This method missed its check: for six elements, differences between mean shifts were 0.32 V off, where 0.25 was allowed and predicting no change gives 0.44. That supports a large change's direction, and not its size. The other quantities are unchecked. No measured shift was compared for Mo. Measured with Ti alone, in other stacks: about +0.25 V for 1 nm of its oxide (Maeng et al., Applied Physics Letters 96, 082905, 2010).", "limits": "There is no silicon channel, gate metal or fixed charge, and the layer was put at the interface by hand. The potentials have no explicit long-range electrostatics. PET-MAD's energies favour large dipoles more than r²SCAN's do, so it probably exaggerates differences between layers. The slab's free faces can set its gap. The melt's height is fixed by an assumed volume for each oxide, which the added thickness mostly repeats.", "note": "This is one small glass. Its step scatters from glass to glass by 0.6 to 1.2 V, depending on the layer, so only the mean of many is a prediction. A state's shares are as the DFT code divides it among the atoms, and another division would give other shares.", "zero_of_the_shifts": "The blank only adds HfO₂ to HfO₂, which should shift nothing, yet its vacuum step lies 0.26 ± 0.05 V from that of the stack with no layer, for an unknown cause. So the zero of these shifts is unsure by about that much, and those from the blank were mostly more negative than the measured ones.", "threshold_shift_of_all_cells_V": {"mean": -0.268, "standard_error": 0.067, "cells": 127, "mean_from_the_stack_with_no_layer": -0.002}, "r2SCAN": {"vacuum_step_hafnia_less_silica_eV": -0.619, "slab_gap_eV": 1.994, "highest_filled_state_shares": {"O": 0.96, "Si": 0.0, "Hf": 0.04, "Mo": 0.0, "Ti": 0.0}, "lowest_empty_state_shares": {"O": 0.32, "Si": 0.0, "Hf": 0.03, "Mo": 0.4, "Ti": 0.24}, "threshold_shift_V": -0.676, "largest_force_left_eV_per_angstrom": 0.112, "dopants": {"Mo": {"effective_coordination_number": 3.89, "oxygen_bond_angstrom": 1.774, "share_of_its_oxygens_on_Si": 0.0, "share_of_its_oxygens_on_Hf": 0.76}, "Ti": {"effective_coordination_number": 4.1, "oxygen_bond_angstrom": 1.848, "share_of_its_oxygens_on_Si": 0.38, "share_of_its_oxygens_on_Hf": 0.38}}, "Si_O_Si_bridges": 44, "oxygens_on_one_Si": 8, "O_O_bonds": 0}, "structure_from_the_learned_potentials": {"cell_angstrom": [10.5, 10.5, 30.0], "elements": "O O Si O O O O Si O O O Si O O O Si O Si Si O O O O O O O Si O Si Si O O O Si O O Si O Si O Si O O O O Si O O Si O Si O O O O Si O O Si O O Si Si O O Si Si O Si Si O O O O Hf O O O O O O O O O Hf Hf O Hf Hf O O Hf O Hf O O O Hf O Hf Hf O O O O O O Hf Hf O O O Hf Hf O O Hf O Hf O O Hf O O O Hf O O O O Hf Hf O Hf O O O Hf O O O O Hf Hf O O Mo O Mo O Ti O O O O Ti O O O Ti O O O Ti Mo O O O Mo O O O", "tags": "1000100110000110010010110010011010101111100110011111001110000100111100112212111222122212111221121121212122212211121212112222122111122211211121211111111111111111111111111111", "positions_angstrom": [[6.286, 5.105, 10.893], [10.329, 9.98, 5.556], [3.38, 1.358, 6.259], [6.757, 5.049, 8.453], [0.742, 9.493, 10.082], [6.169, 8.656, 5.756], [4.841, 9.188, 7.938], [3.831, 0.281, 11.492], [2.344, 4.95, 11.261], [3.032, 5.545, 5.331], [8.821, 7.913, 5.632], [7.364, 7.682, 6.299], [7.902, 3.769, 6.484], [8.182, 7.067, 10.309], [3.758, 1.719, 10.679], [0.332, 0.782, 6.374], [10.494, 8.426, 7.664], [4.415, 2.012, 9.189], [10.331, 9.633, 8.754], [9.469, 2.91, 8.48], [8.786, 4.574, 10.513], [4.723, 3.605, 9.08], [4.214, 6.039, 9.674], [5.685, 0.959, 9.13], [10.488, 4.592, 6.776], [1.016, 7.548, 5.365], [9.973, 3.822, 9.742], [3.54, 8.05, 5.993], [9.413, 3.357, 6.92], [3.199, 6.31, 10.944], [7.786, 6.079, 12.686], [0.295, 0.471, 7.978], [0.379, 3.065, 10.867], [10.304, 8.426, 6.034], [4.798, 2.512, 15.685], [1.853, 0.997, 5.939], [1.516, 9.001, 11.403], [5.47, 6.423, 14.614], [2.074, 3.774, 14.524], [10.151, 7.077, 14.309], [1.154, 4.046, 11.895], [9.912, 2.078, 6.052], [6.963, 6.157, 5.996], [3.434, 4.65, 14.386], [0.611, 4.867, 9.184], [3.625, 4.202, 6.097], [1.872, 6.428, 7.496], [4.121, 9.705, 10.323], [7.794, 8.32, 9.391], [6.495, 9.024, 10.007], [5.475, 4.969, 9.513], [2.407, 10.241, 12.002], [3.558, 1.579, 7.866], [3.666, 2.724, 5.408], [2.247, 2.879, 15.832], [5.336, 9.862, 9.295], [4.942, 0.157, 12.693], [4.324, 0.111, 5.792], [2.386, 6.914, 6.013], [5.187, 4.408, 6.465], [7.48, 7.823, 7.899], [0.826, 8.218, 14.251], [4.714, 9.126, 6.337], [2.556, 3.998, 7.321], [0.598, 8.755, 12.722], [7.791, 5.706, 11.122], [10.137, 5.492, 14.091], [1.397, 5.266, 19.108], [6.7, 4.818, 6.842], [1.29, 4.928, 7.732], [0.069, 5.064, 12.59], [8.831, 9.556, 9.312], [6.478, 5.6, 24.605], [1.228, 8.354, 22.844], [1.003, 1.428, 16.793], [1.22, 5.626, 22.653], [7.706, 0.251, 19.275], [2.913, 3.996, 20.977], [7.074, 7.17, 19.908], [4.732, 8.356, 22.832], [4.731, 0.381, 22.647], [6.479, 0.35, 24.6], [8.977, 8.631, 18.307], [2.976, 5.602, 24.599], [9.981, 9.474, 23.142], [8.227, 1.637, 24.237], [3.094, 9.624, 20.975], [8.227, 6.886, 24.234], [1.167, 3.228, 20.086], [7.47, 6.593, 16.297], [2.938, 6.812, 20.55], [4.728, 1.639, 24.231], [4.727, 3.105, 22.842], [4.858, 0.097, 20.546], [6.587, 4.403, 20.993], [9.978, 8.039, 24.669], [7.725, 2.805, 15.5], [8.306, 8.839, 20.172], [6.476, 8.041, 24.656], [4.786, 3.817, 20.272], [4.728, 6.891, 24.226], [4.404, 10.378, 18.464], [6.476, 2.791, 24.666], [0.412, 6.539, 17.083], [1.224, 3.102, 22.841], [9.975, 5.597, 24.605], [8.234, 8.351, 22.844], [0.27, 8.518, 17.524], [9.973, 4.221, 23.134], [9.975, 2.789, 24.662], [9.428, 1.091, 17.198], [10.14, 4.578, 20.939], [8.255, 5.531, 20.513], [2.975, 4.222, 23.134], [1.319, 2.872, 18.134], [2.982, 8.04, 24.655], [3.195, 6.721, 18.637], [9.982, 0.348, 24.613], [0.976, 6.478, 20.714], [9.751, 2.189, 19.873], [2.976, 2.79, 24.661], [2.981, 9.473, 23.13], [8.234, 0.375, 22.656], [4.729, 5.626, 22.649], [9.526, 7.132, 20.684], [1.226, 1.637, 24.233], [2.983, 0.349, 24.598], [2.969, 5.23, 17.015], [9.917, 3.944, 17.012], [6.436, 9.504, 20.996], [8.076, 4.506, 16.639], [6.478, 4.222, 23.136], [8.225, 3.098, 22.842], [1.225, 6.888, 24.233], [9.977, 9.705, 20.987], [10.433, 1.612, 14.963], [8.226, 5.625, 22.652], [1.297, 10.185, 20.272], [5.862, 4.725, 16.81], [5.315, 1.939, 20.35], [1.224, 0.379, 22.652], [1.188, 8.099, 19.348], [6.485, 9.474, 23.131], [6.368, 6.571, 18.114], [8.018, 5.288, 18.532], [0.872, 4.818, 14.978], [3.874, 9.588, 16.979], [7.457, 2.861, 18.125], [4.32, 3.767, 16.717], [4.847, 5.541, 19.05], [3.786, 6.409, 13.989], [8.722, 5.073, 14.736], [2.339, 7.528, 14.321], [4.127, 6.556, 12.259], [4.863, 7.863, 17.885], [0.974, 4.867, 17.211], [0.976, 10.421, 18.232], [8.738, 2.511, 12.934], [2.599, 8.315, 17.191], [7.236, 6.696, 14.365], [2.776, 0.316, 16.347], [5.076, 9.563, 15.592], [7.588, 0.337, 14.321], [6.035, 9.936, 14.01], [8.708, 1.786, 14.45], [2.242, 7.614, 10.9], [0.515, 9.154, 15.537], [6.876, 8.41, 13.762], [8.576, 1.634, 18.66], [4.206, 3.044, 18.307], [1.741, 3.117, 13.097], [2.003, 1.5, 20.306]]}, "structure_after_r2SCAN": {"cell_angstrom": [10.5, 10.5, 30.0], "elements": "O O Si O O O O Si O O O Si O O O Si O Si Si O O O O O O O Si O Si Si O O O Si O O Si O Si O Si O O O O Si O O Si O Si O O O O Si O O Si O O Si Si O O Si Si O Si Si O O O O Hf O O O O O O O O O Hf Hf O Hf Hf O O Hf O Hf O O O Hf O Hf Hf O O O O O O Hf Hf O O O Hf Hf O O Hf O Hf O O Hf O O O Hf O O O O Hf Hf O Hf O O O Hf O O O O Hf Hf O O Mo O Mo O Ti O O O O Ti O O O Ti O O O Ti Mo O O O Mo O O O", "tags": "1000100110000110010010110010011010101111100110011111001110000100111100112212111222122212111221121121212122212211121212112222122111122211211121211111111111111111111111111111", "positions_angstrom": [[6.319, 5.037, 10.895], [10.329, 9.98, 5.556], [3.38, 1.358, 6.259], [6.757, 5.049, 8.453], [0.781, 9.478, 10.061], [6.169, 8.656, 5.756], [4.841, 9.188, 7.938], [3.888, 0.267, 11.498], [2.468, 4.923, 11.161], [3.032, 5.545, 5.331], [8.821, 7.913, 5.632], [7.364, 7.682, 6.299], [7.902, 3.769, 6.484], [8.179, 7.007, 10.286], [3.806, 1.708, 10.686], [0.332, 0.782, 6.374], [10.494, 8.426, 7.664], [4.433, 2.005, 9.186], [10.331, 9.633, 8.754], [9.469, 2.91, 8.48], [8.82, 4.5, 10.533], [4.723, 3.605, 9.08], [4.295, 6.075, 9.635], [5.705, 0.953, 9.109], [10.488, 4.592, 6.776], [1.016, 7.548, 5.365], [10.014, 3.802, 9.736], [3.54, 8.05, 5.993], [9.413, 3.357, 6.92], [3.287, 6.315, 10.915], [7.89, 5.977, 12.666], [0.295, 0.471, 7.978], [0.503, 3.026, 10.775], [10.304, 8.426, 6.034], [5.036, 2.345, 15.577], [1.853, 0.997, 5.939], [1.58, 8.987, 11.374], [5.613, 6.379, 14.587], [2.291, 3.639, 14.408], [10.335, 6.955, 14.273], [1.308, 3.986, 11.804], [9.912, 2.078, 6.052], [6.963, 6.157, 5.996], [3.64, 4.535, 14.27], [0.596, 4.902, 9.174], [3.625, 4.202, 6.097], [1.872, 6.428, 7.496], [4.144, 9.704, 10.309], [7.8, 8.288, 9.399], [6.507, 9.006, 10.007], [5.5, 4.954, 9.516], [2.459, 10.228, 11.997], [3.558, 1.579, 7.866], [3.666, 2.724, 5.408], [2.494, 2.689, 15.67], [5.359, 9.856, 9.288], [5.04, 0.113, 12.658], [4.324, 0.111, 5.792], [2.386, 6.914, 6.013], [5.187, 4.408, 6.465], [7.48, 7.823, 7.899], [0.977, 8.121, 14.201], [4.714, 9.126, 6.337], [2.556, 3.998, 7.321], [0.688, 8.689, 12.697], [7.824, 5.639, 11.106], [10.332, 5.372, 14.044], [1.598, 5.117, 19.004], [6.7, 4.818, 6.842], [1.29, 4.928, 7.732], [0.236, 4.988, 12.527], [8.847, 9.52, 9.34], [6.698, 5.406, 24.502], [1.447, 8.16, 22.741], [1.228, 1.266, 16.682], [1.439, 5.432, 22.55], [7.901, 0.06, 19.146], [3.12, 3.813, 20.857], [7.291, 6.993, 19.835], [4.951, 8.162, 22.729], [4.95, 0.187, 22.544], [6.698, 0.156, 24.497], [9.168, 8.443, 18.224], [3.195, 5.407, 24.496], [10.2, 9.28, 23.039], [8.446, 1.443, 24.134], [3.314, 9.462, 20.868], [8.446, 6.692, 24.131], [1.38, 3.052, 19.96], [7.672, 6.467, 16.216], [3.153, 6.632, 20.441], [4.947, 1.445, 24.128], [4.946, 2.91, 22.739], [5.079, -0.073, 20.458], [6.814, 4.216, 20.889], [10.197, 7.845, 24.566], [7.955, 2.671, 15.377], [8.514, 8.672, 20.093], [6.695, 7.847, 24.553], [5.01, 3.659, 20.186], [4.947, 6.697, 24.123], [4.674, 10.208, 18.375], [6.695, 2.597, 24.563], [0.656, 6.412, 16.993], [1.443, 2.908, 22.738], [10.194, 5.403, 24.502], [8.453, 8.157, 22.741], [0.462, 8.382, 17.461], [10.192, 4.027, 23.031], [10.194, 2.595, 24.559], [9.639, 0.926, 17.071], [10.358, 4.392, 20.829], [8.473, 5.356, 20.42], [3.194, 4.028, 23.031], [1.562, 2.72, 17.997], [3.201, 7.846, 24.552], [3.393, 6.559, 18.536], [10.201, 0.154, 24.51], [1.188, 6.305, 20.633], [9.966, 2.005, 19.712], [3.195, 2.596, 24.558], [3.2, 9.279, 23.028], [8.453, 0.181, 22.553], [4.948, 5.432, 22.546], [9.749, 6.956, 20.596], [1.446, 1.443, 24.13], [3.202, 0.155, 24.495], [3.171, 5.05, 16.896], [10.127, 3.816, 16.918], [6.646, 9.327, 20.898], [8.276, 4.347, 16.549], [6.697, 4.028, 23.033], [8.444, 2.903, 22.739], [1.444, 6.694, 24.13], [10.185, 9.529, 20.888], [10.661, 1.506, 14.848], [8.445, 5.431, 22.55], [1.508, 10.009, 20.183], [6.068, 4.585, 16.677], [5.503, 1.776, 20.252], [1.443, 0.185, 22.55], [1.4, 7.939, 19.265], [6.704, 9.28, 23.028], [6.573, 6.415, 18.045], [8.205, 5.11, 18.438], [1.085, 4.672, 14.893], [4.111, 9.42, 16.908], [7.64, 2.68, 17.986], [4.544, 3.596, 16.607], [5.056, 5.374, 18.942], [3.937, 6.32, 13.958], [8.918, 4.944, 14.663], [2.483, 7.435, 14.258], [4.234, 6.527, 12.222], [5.082, 7.7, 17.762], [1.186, 4.73, 17.122], [1.166, 10.272, 18.142], [8.975, 2.35, 12.812], [2.808, 8.169, 17.126], [7.391, 6.627, 14.332], [2.998, 0.151, 16.308], [5.294, 9.426, 15.491], [7.79, 0.208, 14.216], [6.206, 9.854, 13.917], [8.934, 1.646, 14.338], [2.325, 7.61, 10.873], [0.679, 9.057, 15.484], [7.018, 8.323, 13.649], [8.764, 1.451, 18.528], [4.448, 2.887, 18.197], [1.937, 3.033, 12.962], [2.194, 1.329, 20.182]]}, "run_times": ["melt and quench of 2 cells with the learned potential PET-MAD, 64 runs (172 atoms): 2,129 to 6,232 s each on 4 vCPUs (AMD EPYC, Intel Xeon).", "r²SCAN relaxation, 128 runs (172 atoms): 163 to 1,168 s each on 16 vCPUs (AMD EPYC, Intel Xeon).", "HSE06 single point, 4 runs (172 atoms): 788 to 1,011 s each on 16 vCPUs (AMD EPYC)."]}